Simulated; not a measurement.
{"formula": "Ni3(PO4)2", "space_group": "Cmce", "property": "electric field gradients and quadrupole couplings", "method": {"name": "r²SCAN+U (U = 2.4 eV on Ni)", "program": "our DFT code", "known_error": "In our tests on 74 crystals, none a known magnet or with a U, 83 quadrupole couplings lay typically 10% from the measured ones, but small ones can be far off, and in four salts with nearly degenerate d orbitals Fe's Mössbauer splittings were mostly 1.6 to 3 times too large."}, "notes": ["The gradients are for atoms at rest. Vzz is the tensor's principal value of largest size. A coupling is the size of eQVzz/h, for the isotope's tabulated quadrupole moment Q (Stone, IAEA, INDC(NDS)-0833, 2021). A site's number counts its element's sites in the structure's order.", "The gradients are those of the magnetic state, whose order, uneven filling of the orbitals or slight distortion can give a site a gradient or an asymmetry that the structure's symmetry forbids. Where it makes a site's atoms differ, the largest is given. An NQR line leaves out the hyperfine field of that order, which would split it.", "The remaining notes are on the crystal's structure and ground state.", "In our tests on oxides of divalent Mn or Ni, the gap in r²SCAN with a U was mostly too narrow, by up to 1.8 eV.", "r²SCAN+U can choose the wrong magnetic order, or give one to a crystal that really has none."], "caution": "Some of these results are doubtful; see the notes after them.", "values": {"sites": {"Ni1": {"Vzz_1e21_V_per_m2": -1.4, "asymmetry": 0.42, "isotope": "61Ni", "quadrupole_coupling_size_MHz": 5.47, "highest_NQR_line_MHz": 2.81}, "Ni2": {"Vzz_1e21_V_per_m2": -1.37, "asymmetry": 0.06, "isotope": "61Ni", "quadrupole_coupling_size_MHz": 5.37, "highest_NQR_line_MHz": 2.69}, "P": {"Vzz_1e21_V_per_m2": 2.21, "asymmetry": 0.13}, "O1": {"Vzz_1e21_V_per_m2": 11.6, "asymmetry": 0.05, "Vzz_axis": "towards a neighbouring P", "isotope": "17O", "quadrupole_coupling_size_MHz": 7.2, "highest_NQR_line_MHz": 2.16}, "O2": {"Vzz_1e21_V_per_m2": 10.5, "asymmetry": 0.53, "Vzz_axis": "towards a neighbouring P", "isotope": "17O", "quadrupole_coupling_size_MHz": 6.51, "highest_NQR_line_MHz": 1.86}, "O3": {"Vzz_1e21_V_per_m2": 11.1, "asymmetry": 0.54, "Vzz_axis": "towards a neighbouring P", "isotope": "17O", "quadrupole_coupling_size_MHz": 6.87, "highest_NQR_line_MHz": 1.96}}}, "structure": {"cell": {"a": 5.801, "b": 10.952, "c": 7.917}, "sites": [["Ni", "4a", 0, 0, 0], ["Ni", "8e", 0.25, 0.135, 0.25], ["P", "8f", 0, 0.1236, 0.6166], ["O", "8f", 0, 0.0098, 0.7421], ["O", "8f", 0, 0.2407, 0.7241], ["O", "16g", 0.2194, 0.1202, 0.5079]], "relaxed_in": "r²SCAN+U (U = 2.4 eV on Ni)", "starting_structure": "a calculated one from the Alexandria database"}, "ground_state": {"method": "r²SCAN+U", "program": "our DFT code", "energy_above_hull_meV_per_atom": 23, "magnetic_order": "ferrimagnetic", "kind_of_order_is_decided_in_this_method": false}, "notes_on_the_results": {"notes": ["By Löwdin's projections, O1's p orbital along the axis of Vzz holds 1.56 electrons, and the two across it 1.82 each on average; O2's p orbital along the axis of Vzz holds 1.57 electrons, and the two across it 1.81 each on average; O3's p orbital along the axis of Vzz holds 1.56 electrons, and the two across it 1.81 each on average. These counts move charge from anions to cations, so they compare only between sites with like neighbours, and to about 0.03 electron. In our tests such counts followed large changes of a gradient, but not always those of about 10%.", "The gradient at Ni1 and Ni2 is less sure than the known error says. In our repeats of gradients over 0.3 × 10²¹ V/m² that passed our other checks, our DFT code's and VASP's sizes differed by over a quarter at 17 of 48 sites of Ni and 12 of 44 of Ir, against 4% of all others.", "The remaining notes are on the crystal's structure and ground state.", "The crystal lies 23 meV per atom above another structure of this formula, a measured one (COD 9005770) in space group P2_1/c.", "The magnetic order is undecided, since the lowest states are too close to rank with confidence.", "The gap depends on the order: in r²SCAN+U and on the same k-points, another state, with opposed spins and no net moment, has a gap that is 0.07 eV narrower."]}, "run_times": {"this_property": ["Our DFT code, r²SCAN+U single point with electric field gradients (26 atoms, 160 k-points, spin-polarised): 57 s on 16 vCPUs (Intel Xeon).", "Our DFT code, r²SCAN+U single point (26 atoms, 160 k-points, spin-polarised): 49 s on 16 vCPUs (AMD EPYC).", "Together these used 28 vCPU-minutes."]}}